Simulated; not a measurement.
{"reaction": "[Co(C₃H₄N₂)₂(H₂O)₄]²⁺ ⇌ [Co(C₃H₄N₂)₂(OH)(H₂O)₃]⁺ + H⁺", "what": "Loss of a proton from Co(II) with 2 × pyrazole, at a net charge of +2", "ligand": {"name": "pyrazole", "as_a_neutral_molecule": "C₃H₄N₂", "SMILES_without_its_movable_protons,_and_with_its_donors_numbered": "c1cc[n-:1][n:2]1"}, "about": "An equilibrium in water at 25 °C and infinite dilution, of the sort that decides what wet etches, cleans and polishes dissolve and keep in solution. A complex here has one central atom, and is given in its lowest form found, with whatever number of bound waters that has. Ions and ligands are crossed to fill series, so many of these species would really precipitate, polymerise or react further, or form too slowly to be seen, and none of that is considered.", "series": ["Loss of a proton from M(II) with 2 × pyrazole, at a net charge of +2", "Loss of a proton from Co(II) with 2 × L, at a net charge of +2", "Loss of a proton from Co(II) with n × pyrazole, at a net charge of +2", "Loss of a proton from Co(II) with 2 × pyrazole, at a net charge of q"], "method": {"solvent": "There are two models of the water, both inside a continuum. The fuller one gives each solute 12 explicit outer waters, beyond any that are bound to its centre. The other has no outer waters. The continuum has no hydrogen bonds, and hydrates small or highly charged ions too weakly, so without outer waters a reaction that neutralises charge is often too favourable by many powers of ten.", "structures": "The learned potential OrbMol-v2, with a cheap continuum and corrections from DFT, searched the number of bound waters, the donors, the protons' places, the shape and the conformation. The lowest forms were then relaxed in B3LYP-D4 by PySCF, in C-PCM water with SMD's radii, with def2-SVP on H to F, def2-TZVP on heavier atoms (less the main groups' f functions), and diffuse functions on N, chalcogens and halogens. They were ranked by their free energy in ωB97M-V, the main method, less 8 kJ/mol for each bound water, which is our estimate of its gain from outer waters. The lowest was given outer waters, as were any close second and any likely form with one or two more bound waters, which may last only among outer ones. The lowest of those was then taken, by that method and the potential's vibrations, or by DFT's own where those were in doubt. It's used in every method. The model with no outer waters uses the form from which that cluster was begun, which needn't be its own lowest. Except under its clusters, a species is described below as it is with no outer waters.", "outer_waters": "The learned potential searched about 250 arrangements of the outer waters on that form, and B3LYP-D4 relaxed the whole of the likeliest cluster in which the solute keeps its protons and ligands. Its vibrations are from one-sided differences of DFT's forces, less the potential's estimate of their anharmonic error. A solute X has the chemical potential of X(H₂O)₁₂, less that of (H₂O)₁₂ at a twelfth of the liquid's concentration. One minimum so stands for the liquid's many arrangements. Bound waters may come off as it relaxes, which leaves more than 12 outer ones, and those further ones are subtracted at water's own chemical potential. The solute's conformation isn't searched again among the waters, so it may keep an inner hydrogen bond that they would really open. A free ligand, or an ion with only water's ligands, usually has the mean of two or three independent searches. Any CCSD(T) value with outer waters is ωB97M-V's, plus what CCSD(T) changes in the reaction without them, in which each proton is for this counted as H₃O⁺ less H₂O. There is none if a species has another form among the waters.", "free_energies": "All methods share the terms for nuclear motion: a rigid rotor with B3LYP-D4's unscaled harmonic vibrations, from differences of its forces, with Grimme's free-rotor entropy for modes under about 100 cm⁻¹. Small imaginary wavenumbers, which waters' nearly free turns often give, count as real. The terms include the spin's multiplicity and the symmetry number, which for a complex and its clusters is that of its donors on the nearest ideal polyhedron, halved if it's chiral and its ligand isn't. A linear complex has the whole molecule's, if that is larger. Other forms, conformers and orbital degeneracy aren't counted. Solutes are at 1 mol/L, and water is the pure liquid.", "energies": "Final energies are single points by PySCF, in the def2-TZVPD basis with density fitting, in SMD's continuum of water at 25 °C, with SMD18's radii for Br and I and at least 2 Å for each metal. Elements past Kr have def2's scalar-relativistic core potentials, and there is no other relativity, no spin–orbit coupling and no counterpoise correction. The second continuum is C-PCM, with 1.2 times the van der Waals radii (1.32 Å for H, and at least 2.4 Å for metals) and no surface tensions. The values in a vacuum are on the same structures. There most ions with two or more negative charges don't bind their last electrons, which only the basis holds in. Open shells are unrestricted. Several fillings of the centre's open shell were tried where its levels lie close.", "water": "With outer waters, a water molecule's chemical potential is the step from (H₂O)₁₂ to (H₂O)₁₃, by the means of about 16 searches of each. Without them, it's that of one molecule in the continuum, at 55.34 mol/L.", "protons": "With outer waters, the proton's chemical potential is calculated, as the step from (H₂O)₁₂ to H⁺(H₂O)₁₂. Without them it isn't calculated: its hydration free energy is −1112.5 kJ/mol, which Tissandier and colleagues derived from measurements (as given by Kelly, Cramer and Truhlar, J. Phys. Chem. B 111, 408).", "properties": "Charges, spins and Wiberg's bond orders are of ωB97M-V's orbitals in SMD, in intrinsic atomic orbitals that are built on the free atoms' Hartree–Fock orbitals. The frontier levels are that calculation's too, where the lowest empty one is often a diffuse state, and the dipole is about the centre of mass.", "tests": "Of 464 species that were searched again with twice the starts, 13 came out over 14 kJ/mol lower with outer waters, which is 2.5 powers of ten in a constant, and 13 as much higher. The largest fall was 25 kJ/mol. Of 925 searches of outer waters on ions that had several, 1 ended over 25 kJ/mol above their middle one, or the lower of two. Such a stray is left out, but wouldn't be noticed in a complex with a ligand, which nearly always has only one. In 189 reactions with no outer waters, ωB97M-V/def2-QZVPPD was 2.9 kJ/mol from the main method on average (4.2% of their free energies' mean size). In 189 reactions with no outer waters, ωB97M-V by Psi4 was 0.9 kJ/mol from the main method on average (1.3% of their free energies' mean size).", "runs": "The runs below include those on rival forms, whose warnings needn't apply to the forms that are used."}, "results": [{"model": "with 12 outer waters", "equation": "[Co(C₃H₄N₂)₂(H₂O)₄]²⁺ ⇌ [Co(C₃H₄N₂)₂(OH)(H₂O)₃]⁺ + H⁺", "known_error": "Against 183 pKa values of complexes and oxoacids that were measured, or follow from measured constants, ωB97M-V's values with 12 outer waters were 1.6 powers of ten off on average (26% of their mean size), with a mean error of −0.3. The other methods' average misses were: PBE0-D3(BJ) 2.2, r²SCAN-D4 2.6, CCSD(T) 2.1 (on 81). Between like-charged cases that differ only in the ion or the ligand, the 1548 changes were off by 55% of their measured mean size, and 90% of the 1221 of a power of ten or more had the right sign. Within one oxidation state, the 563 changes were off by 80% of their measured mean size, and 85% of the 362 of a power of ten or more had the right sign. The check of ωB97M-V, whose marks were 2 powers of ten, 50% and 85%, was missed. For the 27 with this case's charges, the mean error was −0.4, with a standard deviation of 1.6. For the 8 with this ion, the mean error was −1.2, with a standard deviation of 1.1. Too few have this ligand to give an error for those.", "scatter": "Independent searches of one solute's outer waters scatter by about 6 kJ/mol, which here is a standard deviation of about 1.4 in the value.", "pKa": {"ωB97M-V": 10.5, "PBE0-D3(BJ)": 8.9, "r²SCAN-D4": 7.3}, "agreement": "The 3 methods agree in sign, and span 3.2, or 30% of ωB97M-V's value. They share the structures and the model of the water, whose errors aren't in that spread."}, {"model": "with no outer waters", "equation": "[Co(C₃H₄N₂)₂(H₂O)₄]²⁺ ⇌ [Co(C₃H₄N₂)₂(OH)(H₂O)₃]⁺ + H⁺", "known_error": "Against 184 pKa values of complexes and oxoacids that were measured, or follow from measured constants, ωB97M-V's values with no outer waters were 3.7 powers of ten off on average (61% of their mean size), with a mean error of −1.6. The other methods' average misses were: PBE0-D3(BJ) 3.7, r²SCAN-D4 3.6, LC-ωPBE-D3(BJ) 3.8, CCSD(T) 4.3 (on 98). Between like-charged cases that differ only in the ion or the ligand, the 1583 changes were off by 91% of their measured mean size, and 87% of the 1256 of a power of ten or more had the right sign. Within one oxidation state, the 564 changes were off by 118% of their measured mean size, and 85% of the 363 of a power of ten or more had the right sign. The check of ωB97M-V, whose marks were 2 powers of ten, 50% and 85%, was missed. For the 27 with this case's charges, the mean error was −3.1, with a standard deviation of 2.6. For the 8 with this ion, the mean error was −1.5, with a standard deviation of 2.3. Too few have this ligand to give an error for those.", "pKa": {"ωB97M-V": 8.9, "PBE0-D3(BJ)": 11.7, "r²SCAN-D4": 9.5, "LC-ωPBE-D3(BJ)": 11.9}, "agreement": "The 4 methods agree in sign, and span 3.0, or 34% of ωB97M-V's value. They share the structures and the model of the water, whose errors aren't in that spread.", "in_another_continuum": {"ωB97M-V in C-PCM": 7.6}}], "free_energy's_parts_kJ_per_mol": {"ωB97M-V energy in a vacuum": 691.9, "ωB97M-V SMD solvation": 525.2, "the protons' cited hydration": -1112.5, "B3LYP-D4 nuclear motion, with spin and symmetry": -53.7, "total with no outer waters": 51.0, "ωB97M-V change to the model with outer waters": 8.9, "total with 12 outer waters": 59.9}, "species": [{"species": "[Co(C₃H₄N₂)₂(H₂O)₄]²⁺", "spin": "quartet", "spins_tried": ["quartet"], "ωB97M-V_⟨S²⟩": 3.755, "coordination_number": 6, "shape": "octahedral", "opposite_each_other": ["H₂O and H₂O", "H₂O and ring N of C₃H₄N₂", "H₂O and ring N of C₃H₄N₂"], "bonds_to_the_centre": [{"donor": "ring N of C₃H₄N₂", "B3LYP-D4_lengths_Å": [2.079, 2.081], "ωB97M-V_bond_orders": [0.23, 0.22]}, {"donor": "H₂O", "B3LYP-D4_lengths_Å": [2.129, 2.159, 2.18, 2.186], "ωB97M-V_bond_orders": [0.15, 0.14, 0.14, 0.13]}], "ωB97M-V_charges_e": {"Co": 1.4, "C₃H₄N₂, on average": 0.12, "H₂O, on average": 0.09}, "ωB97M-V_spin_on_the_centre": 2.78, "the_ligands'_movable_protons_are_on": {"ring N": 2}, "most_positive_proton": {"on": "O", "ωB97M-V_charge_e": 0.434, "B3LYP-D4_bond_length_Å": 0.971}, "ωB97M-V_levels_eV": {"highest filled": -9.665, "lowest empty": 0.416}, "ωB97M-V_dipole_D": 13.63, "ωB97M-V_SMD_solvation_energy_kJ_per_mol": -788.2, "B3LYP-D4_zero_point_energy_kJ_per_mol": 640.9, "symmetry_number": 2, "searched": {"relaxations by the learned potential": 220, "constitutions ranked by DFT": 9, "forms that DFT began to relax": 9}, "B3LYP-D4_harmonic_wavenumbers_cm⁻¹": "34 37 45 49 64 79 97 106 111 121 138 139 154 161 166 169 184 201 208 216 227 261 289 298 321 362 384 389 402 520 533 547 551 607 611 645 650 697 702 782 782 890 893 922 923 934 936 958 959 1050 1054 1066 1068 1137 1140 1200 1202 1286 1288 1396 1398 1441 1442 1514 1515 1563 1564 1576 1577 1578 1583 3259 3260 3268 3269 3280 3281 3565 3570 3749 3750 3751 3753 3827 3828 3828 3830", "B3LYP-D4_atoms_Å": "Co 0.000 0.000 0.000; C -0.643 -2.102 -3.596; C 0.477 -1.410 -4.043; C 0.846 -0.587 -2.963; N 0.009 -0.767 -1.934; N -0.883 -1.687 -2.336; H -1.279 -2.845 -4.073; H 0.958 -1.490 -5.015; H 1.671 0.118 -2.878; C 2.021 -2.724 2.513; C 1.998 -3.548 1.392; C 1.314 -2.806 0.413; N 0.947 -1.615 0.904; N 1.386 -1.584 2.174; H 2.434 -2.863 3.510; H 2.418 -4.547 1.298; H 1.076 -3.070 -0.615; O -0.141 0.866 1.996; O -1.921 -1.005 0.275; O -1.069 1.724 -0.738; O 1.801 1.113 -0.225; H -1.446 2.308 -0.060; H -2.014 -1.502 1.104; H 0.070 1.811 2.060; H -1.624 -1.971 -1.695; H 1.197 -0.761 2.744; H 2.275 1.310 0.599; H -2.705 -0.433 0.226; H 1.710 1.965 -0.683; H -1.003 0.763 2.430; H -1.796 1.540 -1.355", "its_clusters_with_outer_waters": [{"hydrogen_bonds_given_to_the_outer_waters": 8, "hydrogen_bonds_taken_from_them": 1, "ωB97M-V_charge_on_them_e": 0.48, "B3LYP-D4_bonds_to_the_centre_Å": {"ring N of C₃H₄N₂": [2.101, 2.108], "H₂O": [2.136, 2.138, 2.154, 2.174]}, "ωB97M-V_chemical_potential_less_that_with_no_outer_waters_kJ_per_mol": -26.8}], "the_first_cluster's_B3LYP-D4_atoms_Å": "Co 0.000 0.000 0.000; C -0.237 -2.117 -3.651; C 0.573 -1.103 -4.152; C 0.806 -0.254 -3.052; N 0.182 -0.719 -1.965; N -0.438 -1.847 -2.346; H -0.676 -2.996 -4.119; H 0.944 -0.995 -5.168; H 1.387 0.664 -2.996; C 2.450 -2.314 2.546; C 2.796 -3.010 1.391; C 2.010 -2.431 0.375; N 1.247 -1.456 0.878; N 1.525 -1.402 2.189; H 2.789 -2.401 3.576; H 3.512 -3.823 1.299; H 1.964 -2.668 -0.686; O -0.245 0.763 1.999; O -1.658 -1.337 0.186; O -1.236 1.615 -0.767; O 1.671 1.307 -0.247; H -1.999 1.780 -0.160; H -1.825 -1.695 1.090; H 0.123 1.657 2.205; H -1.010 -2.345 -1.664; H 1.052 -0.689 2.747; H 2.465 1.074 0.301; H -2.530 -1.044 -0.172; H 1.491 2.237 -0.040; H -1.134 0.714 2.420; H -1.658 1.341 -1.621; O 0.095 3.936 -1.538; H -0.411 3.141 -1.244; H -0.572 4.629 -1.657; O 4.424 3.358 0.082; H 4.685 3.244 -0.844; H 4.344 2.445 0.438; O -3.883 -4.284 2.997; H -4.777 -3.977 3.219; H -3.997 -4.795 2.180; O 1.883 4.412 0.510; H 2.777 4.084 0.252; H 1.297 4.327 -0.280; O 2.942 1.507 3.683; H 2.502 0.773 4.139; H 2.209 2.099 3.383; O -2.741 0.375 3.069; H -2.627 -0.608 3.054; H -2.931 0.619 3.988; O 3.874 0.860 1.234; H 3.588 1.002 2.175; H 4.277 -0.021 1.198; O -2.645 0.826 -2.971; H -2.205 0.185 -3.550; H -3.231 0.294 -2.385; O -3.475 1.739 0.823; H -3.299 1.307 1.694; H -4.008 2.527 1.008; O -2.110 -2.236 2.720; H -1.301 -2.497 3.188; H -2.747 -2.988 2.828; O 0.958 3.103 2.648; H 0.503 3.737 3.222; H 1.291 3.623 1.863; O -3.986 -0.335 -0.865; H -4.014 0.446 -0.260; H -4.846 -0.776 -0.786"}, {"species": "[Co(C₃H₄N₂)₂(OH)(H₂O)₃]⁺", "spin": "quartet", "spins_tried": ["quartet"], "ωB97M-V_⟨S²⟩": 3.756, "coordination_number": 6, "shape": "octahedral", "opposite_each_other": ["H₂O and H₂O", "H₂O and ring N of C₃H₄N₂", "OH and ring N of C₃H₄N₂"], "bonds_to_the_centre": [{"donor": "ring N of C₃H₄N₂", "B3LYP-D4_lengths_Å": [2.118, 2.121], "ωB97M-V_bond_orders": [0.19, 0.2]}, {"donor": "OH", "B3LYP-D4_lengths_Å": [1.979], "ωB97M-V_bond_orders": [0.31]}, {"donor": "H₂O", "B3LYP-D4_lengths_Å": [2.227, 2.232, 2.232], "ωB97M-V_bond_orders": [0.12, 0.12, 0.12]}], "ωB97M-V_charges_e": {"Co": 1.37, "C₃H₄N₂, on average": 0.08, "H₂O, on average": 0.07, "OH": -0.76}, "ωB97M-V_spin_on_the_centre": 2.77, "the_ligands'_movable_protons_are_on": {"ring N": 2}, "most_positive_proton": {"on": "O", "ωB97M-V_charge_e": 0.429, "B3LYP-D4_bond_length_Å": 0.971}, "ωB97M-V_levels_eV": {"highest filled": -9.222, "lowest empty": 0.557}, "ωB97M-V_dipole_D": 5.8, "ωB97M-V_SMD_solvation_energy_kJ_per_mol": -263.0, "B3LYP-D4_zero_point_energy_kJ_per_mol": 606.6, "symmetry_number": 1, "searched": {"relaxations by the learned potential": 220, "constitutions ranked by DFT": 19, "forms that DFT began to relax": 9}, "other_forms": [{"form": "[Co(C₃H₃N₂)(C₃H₄N₂)(H₂O)₄]⁺", "spin": "quartet", "shape": "octahedral", "donors": {"ring N of C₃H₄N₂": 1, "ring N of C₃H₃N₂": 1, "H₂O": 4}, "the_ligands'_movable_protons_are_on": {"ring N": 1}, "free_energy_above_it_with_no_outer_waters_kJ_per_mol": {"ωB97M-V": -0.9, "PBE0-D3(BJ)": -4.3, "r²SCAN-D4": -1.2, "LC-ωPBE-D3(BJ)": 0.8}}, {"form": "[Co(C₃H₄N₂)₂(OH)(H₂O)₂]⁺", "spin": "quartet", "shape": "trigonal bipyramidal", "donors": {"ring N of C₃H₄N₂": 2, "H₂O": 2, "OH": 1}, "the_ligands'_movable_protons_are_on": {"ring N": 2}, "free_energy_above_it_with_no_outer_waters_kJ_per_mol": {"ωB97M-V": 1.6, "PBE0-D3(BJ)": -5.9, "r²SCAN-D4": -5.1, "LC-ωPBE-D3(BJ)": -9.1}}], "B3LYP-D4_harmonic_wavenumbers_cm⁻¹": "67i 28 39 50 57 85 90 104 113 118 129 145 151 159 167 172 188 200 210 226 236 247 272 285 385 398 406 429 479 494 501 615 621 655 658 674 712 773 780 781 886 891 923 925 928 934 943 954 1037 1048 1061 1063 1129 1138 1198 1204 1277 1283 1394 1395 1438 1440 1506 1513 1555 1561 1575 1580 1582 3252 3260 3263 3269 3276 3279 3417 3550 3754 3757 3758 3811 3831 3834 3835", "B3LYP-D4_atoms_Å": "Co 0.000 0.000 0.000; C 3.671 2.042 -0.605; C 2.937 3.194 -0.346; C 1.632 2.736 -0.081; N 1.579 1.402 -0.168; N 2.822 1.002 -0.484; H 4.717 1.888 -0.864; H 3.295 4.221 -0.351; H 0.736 3.301 0.168; C -2.054 -0.067 -3.661; C -1.214 0.958 -4.085; C -0.361 1.202 -2.989; N -0.665 0.383 -1.977; N -1.687 -0.375 -2.400; H -2.871 -0.589 -4.156; H -1.218 1.457 -5.051; H 0.448 1.923 -2.884; O -1.304 1.675 0.689; O 1.506 -1.531 -0.608; O -1.484 -1.294 0.191; O 0.768 -0.422 2.047; H -1.192 -2.146 0.545; H -1.248 1.830 1.645; H 1.641 -2.212 0.070; H 1.218 0.340 2.447; H -2.048 -1.060 -1.723; H 1.258 -2.016 -1.411; H 0.065 -0.654 2.674; H -2.234 1.445 0.532; H 2.995 0.006 -0.624", "forms_compared_with_outer_waters": {"about": "Each is from its own search, and as DFT left it. Their free energies are by ωB97M-V and the learned potential's vibrations, and are unsure by about 10 kJ/mol. ", "forms": [{"form": "[Co(C₃H₄N₂)₂(OH)(H₂O)₃]⁺", "spin": "quartet", "shape": "octahedral", "donors": {"ring N of C₃H₄N₂": 2, "H₂O": 3, "OH": 1}, "the_ligands'_movable_protons_are_on": {"ring N": 2}, "free_energy_kJ_per_mol": 0}, {"form": "[Co(C₃H₃N₂)(C₃H₄N₂)(H₂O)₄]⁺", "spin": "quartet", "shape": "octahedral", "donors": {"ring N of C₃H₄N₂": 1, "ring N of C₃H₃N₂": 1, "H₂O": 4}, "the_ligands'_movable_protons_are_on": {"ring N": 1}, "free_energy_kJ_per_mol": 4}]}, "its_clusters_with_outer_waters": [{"hydrogen_bonds_given_to_the_outer_waters": 7, "hydrogen_bonds_taken_from_them": 3, "ωB97M-V_charge_on_them_e": 0.17, "B3LYP-D4_bonds_to_the_centre_Å": {"ring N of C₃H₄N₂": [2.134, 2.143], "OH": [2.03], "H₂O": [2.183, 2.191, 2.208]}, "ωB97M-V_chemical_potential_less_that_with_no_outer_waters_kJ_per_mol": -24.9}], "the_first_cluster's_B3LYP-D4_atoms_Å": "Co 0.000 0.000 0.000; C 3.348 2.658 -0.485; C 2.668 3.404 0.473; C 1.483 2.680 0.706; N 1.452 1.575 -0.048; N 2.589 1.578 -0.761; H 4.301 2.815 -0.986; H 2.982 4.338 0.932; H 0.662 2.900 1.386; C -1.539 -0.165 -3.918; C -0.832 1.004 -4.183; C -0.180 1.312 -2.971; N -0.473 0.398 -2.042; N -1.292 -0.485 -2.631; H -2.187 -0.780 -4.539; H -0.794 1.554 -5.120; H 0.480 2.144 -2.732; O -1.523 1.418 0.662; O 1.604 -1.471 -0.372; O -1.325 -1.533 -0.118; O 0.470 -0.356 2.110; H -1.006 -2.332 0.322; H -1.819 1.145 1.557; H 1.360 -2.233 0.198; H 1.302 0.073 2.436; H -1.617 -1.262 -2.042; H 1.588 -1.795 -1.302; H -0.276 -0.069 2.686; H -2.328 1.384 0.089; H 2.800 0.850 -1.472; O 2.918 0.590 2.843; H 3.393 0.059 2.156; H 3.015 1.511 2.554; O 3.995 -1.058 0.922; H 3.170 -1.130 0.385; H 4.001 -1.900 1.439; O 1.614 -2.190 -3.020; H 0.808 -2.005 -3.529; H 1.897 -3.076 -3.297; O 3.506 -0.108 -2.808; H 4.285 -0.490 -2.342; H 2.897 -0.859 -2.961; O -3.259 -2.010 2.772; H -4.033 -2.219 3.316; H -3.610 -1.804 1.863; O -1.924 0.336 3.202; H -2.458 -0.496 3.160; H -2.154 0.772 4.035; O 3.627 -3.430 2.309; H 2.642 -3.377 2.235; H 3.812 -3.375 3.258; O -3.801 1.155 -0.847; H -3.920 0.220 -0.542; H -3.591 1.087 -1.791; O -1.507 -4.148 2.371; H -1.883 -4.657 1.637; H -2.145 -3.408 2.517; O -3.816 -1.357 0.212; H -2.789 -1.462 0.043; H -4.249 -2.054 -0.302; O 5.646 -0.976 -1.264; H 5.136 -1.064 -0.420; H 5.985 -1.864 -1.450; O 0.964 -3.033 1.837; H 0.765 -2.101 2.094; H 0.122 -3.518 2.008"}], "run_times": ["a search by a learned potential (OrbMol-v2, with a cheap continuum), with single points and forces by B3LYP-D4 in C-PCM water in PySCF, 2 runs (30 to 31 atoms): 1,074 to 2,989 s each on 16 vCPUs (AMD EPYC).", "relaxation of the likeliest forms by B3LYP-D4 in C-PCM water, in PySCF, 2 runs (30 to 31 atoms): 3,575 to 3,919 s each on 16 vCPUs (Intel Xeon).", "a search by a learned potential (OrbMol-v2, with a cheap continuum), with single points by B3LYP-D4 in C-PCM water in PySCF (3 atoms): 18 s on 8 vCPUs (AMD EPYC).", "relaxation of the likeliest forms by B3LYP-D4 in C-PCM water, in PySCF (3 atoms): 17 s on 4 vCPUs (AMD EPYC).", "vibrations by B3LYP-D4 in C-PCM water, in PySCF (3 atoms): 5 s on 4 vCPUs (AMD EPYC).", "def2-TZVPD single points in PySCF, in four functionals in SMD water, and in ωB97M-V also in C-PCM and a vacuum, 2 runs (3 to 24 atoms): 11 to 1,031 s each on 4 vCPUs (AMD EPYC).", "def2-TZVPD single points in PySCF, in four functionals in SMD water, and in ωB97M-V also in C-PCM and a vacuum, 7 runs (27 to 31 atoms): 1,068 to 1,446 s each on 8 vCPUs (AMD EPYC, Intel Xeon).", "vibrations by B3LYP-D4 in C-PCM water, in PySCF, 3 runs (30 to 31 atoms): 1,143 to 1,619 s each on 32 vCPUs (AMD EPYC).", "a search of outer waters by a learned potential (OrbMol-v2, with a cheap continuum), 3 runs (66 to 67 atoms): 1,563 to 2,052 s each on 32 vCPUs (AMD EPYC).", "relaxation with outer waters by B3LYP-D4 in C-PCM water, in PySCF, 3 runs (66 to 67 atoms): 1,918 to 2,482 s each on 32 vCPUs (AMD EPYC).", "vibrations with outer waters by B3LYP-D4 in C-PCM water, in PySCF, 12 runs (66 to 67 atoms): 3,093 to 5,626 s each on 32 vCPUs (AMD EPYC, Intel Xeon).", "def2-TZVPD single points in PySCF, in three functionals in SMD water, 3 runs (66 to 67 atoms): 1,480 to 3,146 s each on 32 vCPUs (AMD EPYC).", "vibrations by B3LYP-D4 in C-PCM water, in PySCF (27 atoms): 1,343 s on 16 vCPUs (AMD EPYC)."]}